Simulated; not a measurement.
{"formula": "Ba2HfSe4", "space_group": "P2_1/m", "property": "relaxed structure and formation energy", "method": {"name": "r²SCAN+rVV10", "program": "dft"}, "notes": ["A learned potential took the relaxation's first steps, and DFT finished it. No distortion of lower symmetry was looked for, except any that an order of spins or orbitals brings, so the crystal may be unstable against one.", "The values with spin–orbit coupling rest on a further run, with no atom moved. All the others leave it out.", "The hull is built from a list of measured and predicted phases of these elements, in the same method. Most of those were relaxed by a learned potential and then loosely by DFT, which in a few left the potential's cell as it was.", "In our tests the cohesive energies of 22 transition metals missed by 0.4 eV per atom on average, and a compound carries its elements' errors in proportion.", "A label such as Ba1 counts that element's sites, in the structure's order.", "The formation energy is relative to bcc Ba, hcp Hf and trigonal Se.", "The gap in r²SCAN+rVV10 is typically 20 to 30% too narrow, by our tests."], "structure": {"cell": {"a": 7.367, "b": 7.2, "c": 9.176, "beta": 108.83}, "sites": [["Ba", "2e", 0.212, 0.25, 0.0484], ["Ba", "2e", 0.2752, 0.25, 0.5697], ["Hf", "2e", 0.7747, 0.25, 0.2019], ["Se", "2e", 0.5729, 0.25, 0.3737], ["Se", "2e", 0.5978, 0.25, 0.9204], ["Se", "4f", -0.0067, 0.0111, 0.7336]], "relaxed_in": "r²SCAN+rVV10", "before_relaxation": {"source": "a calculated one from the Alexandria database", "space_group": "P2_1/m", "cell": {"a": 7.514, "b": 7.331, "c": 9.244, "beta": 108.54}, "sites": [["Ba", "2e", 0.2135, 0.25, 0.0491], ["Ba", "2e", 0.2713, 0.25, 0.5684], ["Hf", "2e", 0.7708, 0.25, 0.2003], ["Se", "2e", 0.5708, 0.25, 0.3722], ["Se", "2e", 0.5927, 0.25, 0.9209], ["Se", "4f", 0, 0.0094, 0.7363]]}}, "values": {"formation_energy_eV_per_atom": -1.996, "energy_above_hull_meV_per_atom": 86, "cohesive_energy_eV_per_atom": 5.13, "band_gap_eV": 2.43, "gap_is_direct": true, "least_direct_gap_eV": 2.43, "density_g_per_cm3": 5.54, "volume_Å3_per_atom": 32.91, "magnetic_order": "none", "formation_energy_with_spin_orbit_eV_per_atom": -1.996, "band_gap_with_spin_orbit_eV": 2.41, "least_direct_gap_with_spin_orbit_eV": 2.41, "dimensions_of_bonding": 3, "is_polar": false, "nearest_neighbours_Å": {"Hf–Se": 2.48, "Ba–Se": 3.25}, "neighbours": {"Ba1": "8 Se at 3.30 to 3.84 Å [1 more Se at 4.29 Å]", "Ba2": "8 Se at 3.25 to 3.76 Å", "Hf": "4 Se (2 at 2.48 and 2 at 2.49 Å) [HfSe₄ tetrahedron, angles 99 to 116°]", "Se1": "1 Hf at 2.49 Å and 4 Ba (1 at 3.25, 1 at 3.30 and 2 at 3.76 Å)", "Se2": "1 Hf at 2.49 Å and 4 Ba (1 at 3.33, 1 at 3.41 and 2 at 3.84 Å)", "Se3": "1 Hf at 2.48 Å and 4 Ba at 3.30 to 3.43 Å"}, "shortest_distances_of_other_pairs_Å": {"Ba–Hf": 3.91}, "lowest_mixture_of_other_formulas": [{"formula": "Ba4HfSe6", "space_group": "R-3c", "share_of_atoms": 0.524, "formation_energy_eV_per_atom": -2.208, "structure_is_from": "our own calculations"}, {"formula": "BaHfSe3", "space_group": "Pnma", "share_of_atoms": 0.476, "formation_energy_eV_per_atom": -1.942, "structure_is_from": "our own calculations"}], "energy_above_that_mixture_meV_per_atom": 86}, "notes_on_the_results": {"notes": ["Through its 8 Se, Ba1 shares faces with 2 Ba, edges with 6 Ba and 4 Hf, and corners with 6 Ba. Through its 8 Se, Ba2 shares faces with 2 Ba, edges with 6 Ba and 3 Hf, and corners with 6 Ba and 2 Hf. Through its 4 Se, Hf shares edges with 7 Ba, and corners with 2 Ba.", "Another structure of this formula, one built by analogy with a form of Ba₂HfS₄, in space group I4/mmm, lies 46 meV per atom below the crystal. That structure has a formation energy of −2.042 eV per atom and 30.8 Å³ per atom, and is listed with 7 atoms in its primitive cell. On its own mesh of k-points, that structure's gap is 0.8 eV in r²SCAN+rVV10 (a full calculation, which looks between those k-points, may find it up to 1 eV narrower, or closed).", "No moments survive from a start with parallel spins.", "The band gap is direct, at the zone-boundary point k = (0.5, 0, 0). Here k is in the reciprocal axes of the conventional cell."], "on_the_method": {"known_error": "On compounds with a large volume per atom in our tests, it missed measured formation enthalpies by 0.06 eV per atom and volumes by 1.7% on average. Its competing phases and elements may have used any of our builds. Put on one zero, their energies agreed within 0.13 meV per atom in nine of ten, but about one magnetic run in fifty ended in another state."}}, "run_times": {"relaxation_and_ground_state": ["The learned potential PET-MAD, first guess at the structure, which DFT may not use (14 atoms): 11 s on 4 vCPUs (AMD EPYC).", "r²SCAN+rVV10 single point, 2 runs (14 atoms): 16 s (18 k-points) and 46 s (24 k-points, spin-polarised) on 4 vCPUs (Intel Xeon).", "r²SCAN+rVV10 single point (14 atoms, 90 k-points): 18 s on 16 vCPUs (Intel Xeon).", "r²SCAN+rVV10 relaxation (14 atoms, 24 k-points, 6 steps): 13 s on 16 vCPUs (Intel Xeon).", "r²SCAN+rVV10 single point with band energies, 2 runs (14 atoms, 24 k-points): 22 s (bands at 39 k-points) and 32 s (bands at 76 k-points) on 16 vCPUs (Intel Xeon).", "r²SCAN+rVV10+SOC single point with band energies (14 atoms, 18 k-points, bands at 13 k-points): 18 s on 16 vCPUs (Intel Xeon).", "Together these used 32 vCPU-minutes."]}}